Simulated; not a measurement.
{"formula": "YAgSnTe3", "space_group": "Cmcm", "property": "Mössbauer parameters", "of": {"nucleus": "119Sn"}, "method": {"name": "r²SCAN+rVV10", "program": "dft", "known_error": "In our tests its isomer shifts missed 27 measured ones by 0.12 mm/s on average, and its splittings were typically a quarter off, and too large for tin(II)."}, "notes": ["The parameters are for atoms at rest. Velocities are for the γ ray of 23.87 keV. The splitting has the sign of eQVzz, for the excited level's tabulated quadrupole moment Q of −132 mb (Stone, IAEA, INDC(NDS)-0833, 2021).", "The isomer shift is against CaSnO₃ or SnO₂, from the density at the nucleus by a straight line that is fitted to the measured shifts of 27 sites. How well it ranks similar crystals hasn't been tested.", "Spin–orbit coupling is left out, which can move the gradients at and beside Sn and Te. In our tests it moved some heavy elements' by next to nothing, and Bi's in Bi₂Se₃ by over half.", "The remaining notes are on the crystal's structure and ground state.", "r²SCAN+rVV10 puts Cu's and Ag's filled d levels too high, so such a compound's gap is typically 0.6 to 1.1 eV too narrow, and can close."], "values": {"sites": {"Sn": {"isomer_shift_mm_per_s": 3.75, "quadrupole_splitting_mm_per_s": 0.38, "Vzz_1e21_V_per_m2": -4.55, "asymmetry": 0.04, "Vzz_axis": "along a"}}}, "structure": {"cell": {"a": 4.31, "b": 14.525, "c": 11.168}, "sites": [["Ag", "4c", 0, 0.4746, 0.25], ["Y", "4a", 0, 0, 0], ["Sn", "4c", 0, 0.7681, 0.25], ["Te", "4c", 0, 0.098, 0.25], ["Te", "8f", 0, 0.3532, 0.0584]], "relaxed_in": "r²SCAN+rVV10", "starting_structure": "a calculated one from the Open Quantum Materials Database"}, "ground_state": {"method": "r²SCAN+rVV10", "program": "dft", "energy_above_hull_meV_per_atom": 54, "magnetic_order": "none"}, "notes_on_the_results": {"notes": ["By Löwdin's projections, Sn's valence shell holds 1.94 s and 1.76 p electrons, of which the p orbital along the axis of Vzz holds 0.62 electrons, and the two across it 0.57 each on average. These counts move charge from anions to cations, so they compare only between sites with like neighbours, and to about 0.03 electron. In our tests an imbalance of under 0.2 electron followed the gradient poorly. In a few test crystals an s electron was worth about +3.6 mm/s of shift, and a p electron −0.4."]}, "run_times": {"this_property": ["r²SCAN+rVV10 single point with electric field gradients (12 atoms, 120 k-points): 40 s on 4 vCPUs (Intel Xeon).", "r²SCAN+rVV10 single point (12 atoms, 120 k-points): 47 s on 4 vCPUs (Intel Xeon).", "Together these used 5.8 vCPU-minutes."]}}